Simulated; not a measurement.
{"material": "Fm-3m NbC(100) on P-62m Pd₂Si(10-10)", "family": "joints between two conductors", "design": {"substrate": "Pd2Si", "film": "NbC", "fit": 1}, "method": "One abrupt interface between two stoichiometric slabs in vacuum, at 0 K, with the film strained to the substrate. Indices are on the axes of each space group's standard setting. Each crystal was relaxed beforehand in r²SCAN+rVV10 in VASP. The learned potential PET-MAD ranked its faces and endings, and with D3 chose the arrangement, and but for magnetic metals and some other magnets set the film's thinning and inner displacements and each slab's far face, which DFT holds as they are. r²SCAN+rVV10 in our DFT code (PAW, 480 eV, dipole correction) relaxed up to 6 Å on each side of the interface, and the same atoms of each slab alone, for up to three pairs of endings. The values are those of the pair whose joined cell has the lowest energy in that DFT, once their unlike far faces are allowed for. The joined cells have the same atoms, and what one far face costs more than another is taken from single points of the same method, on slabs as wide as one repeat of the ending, which have those far faces, as the potential relaxed them, under the same top.", "check_against_measurements": {"summary": "The works were compared with published values for 30 pairs. The 6 pairs of solid elements, whose values rest on estimated surface energies, were 0.27 J/m² off (root mean square), but the 24 of a metal on a carbide, nitride or boride, mostly measured as liquid drops and then raised by 28% (the median by which the solid metals' calculated surface energies exceed their liquids' measured surface tensions), were 1.3 J/m² too high on average, and their differences hardly beat predicting none (1.15 against 1.26 J/m²). The work functions of 41 faces, nearly all of elements, were 0.31 eV off, and 0.11 eV too low on average. Works between other compounds, and the distance, are unchecked. About a fifth of the library was added after this comparison: most of its magnets, ordered alloys and semimetals, every crystal of over 24 atoms, and those with Pr, Nd or a noble gas.", "properties": {"work of separation": {"bar": "missed, with an error in a change of 1.18 J/m², against a bar of 0.45 and 1.44 for predicting no change", "least_change_taken_as_resolved": "1.45 J/m²"}, "contact potential": {"bar": "missed, with an error in a change of 0.41 eV, against a bar of 0.30 and 0.82 for predicting no change", "least_change_taken_as_resolved": "0.45 eV"}}}, "warnings": ["Nothing tests how far the two crystals would react in time, or whether this interface could be grown. Other faces, endings or oxygen contents can give very different values."], "caution": "Some of these results are doubtful; see the notes after them.", "substrate": {"formula": "Pd2Si", "space_group": "P-62m", "lattice_lengths_A": [6.466, 6.466, 3.492], "face": "(10-10)", "cells_in_the_ending": 1, "outer_planes_before_relaxing": "Pd₂Si, Pd at 1.5 Å, Si at 1.9 Å, Pd at 2.2 Å", "on_the_relaxed_bare_face": "each element's outermost atom lies at a depth of 0.0 Å for Pd and 0.1 Å for Si", "bare_work_function_eV": 4.69}, "film": {"formula": "NbC", "space_group": "Fm-3m", "lattice_lengths_A": [4.475, 4.475, 4.475], "face": "(100)", "cells_in_the_ending": 1, "outer_planes_before_relaxing": "NbC, NbC at 2.2 Å", "on_the_relaxed_bare_face": "each element's outermost atom lies at a depth of 0.0 Å for C and 0.2 Å for Nb", "note": "The lattice lengths are the unstrained crystal's, and the bare levels the strained film's.", "bare_work_function_eV": 3.72}, "fit": "9 cells of NbC(100) on 4 of Pd₂Si(10-10), with [01-3] along [0001], in 90.3 Å² and 216 atoms; the film is strained by +3.2% and −2.9% in the plane and +0.1% along its normal", "values": {"work_of_separation_J_per_m2": 2.19, "shortest_distance_across_A": 1.96, "contact_potential_eV": -0.97}, "standard_errors": {"work_of_separation_J_per_m2": 0.01, "contact_potential_eV": 0.03}, "definitions": {"work_of_separation_J_per_m2": "The energy to part the interface into two relaxed slabs, with the film still strained.", "shortest_distance_across_A": "The shortest distance between an atom of the substrate and one of the film.", "contact_potential_eV": "The film's work function less the substrate's, on the bare faces that join.", "standard_errors": "Rough allowances for tied endings, a field in a slab, charge in r²SCAN's bands or a semimetal's gap on the k-mesh. They aren't statistical, and leave out the method's own error."}, "search": ["the learned potential PET-MAD, with D3's dispersion, relaxed 30 placings of 3 pairs of endings, and has a work of separation of 2.55 J/m² for this one", "Pd₂Si ends, before relaxing and in one cell of its face, in Pd₂Si, Pd at 1.5 Å, Si at 1.9 Å, Pd at 2.2 Å", "NbC ends, before relaxing and in one cell of its face, in NbC, NbC at 2.2 Å"], "other_endings": null, "bonding": "shortest distance across 1.96 Å (C–Si, the film's atom first); contacts within 1.17 times their covalent radii and 0.7 Å of both atoms' shortest: C–Si 3.3 per nm² at 1.96–2.18 Å, C–Pd 6.6 per nm² at 2.15–2.47 Å, Nb–Si 2.2 per nm² at 2.62–2.74 Å, Nb–Pd 7.8 per nm² at 2.76–2.99 Å", "structure": {"cell_A": [[-6.983, 0.0, 0.0], [-3.492, -12.931, 0.0], [0.0, 0.0, 43.2]], "symbols": "Pd Si Pd Pd Si Pd Pd Pd Si Pd Si Pd Pd Si Pd Pd Pd Si Pd Si Pd Pd Si Pd Pd Pd Si Pd Si Pd Pd Si Pd Pd Pd Si Pd Si Pd Pd Si Pd Pd Pd Si Pd Si Pd Pd Si Pd Pd Pd Si Pd Si Pd Pd Si Pd Pd Pd Si Pd Si Pd Pd Si Pd Pd Pd Si Pd Si Pd Pd Si Pd Pd Pd Si Pd Si Pd Pd Si Pd Pd Pd Si Pd Si Pd Pd Si Pd Pd Pd Si Pd Si Pd Pd Si Pd Pd Pd Si Nb C Nb C Nb C Nb C Nb C Nb C Nb C Nb C Nb C Nb C Nb C Nb C Nb C Nb C Nb C Nb C Nb C Nb C Nb C Nb C Nb C Nb C Nb C Nb C Nb C Nb C Nb C Nb C Nb C Nb C Nb C Nb C Nb C Nb C Nb C Nb C Nb C Nb C Nb C Nb C Nb C Nb C Nb C Nb C Nb C Nb C Nb C Nb C Nb C Nb C Nb C Nb C Nb C Nb C", "substrate_atoms": 108, "positions_from_the_learned_potential_A": [[-5.24, -2.39, 7.3], [-5.24, -6.48, 7.72], [-6.98, -4.67, 7.96], [-6.98, -1.19, 9.13], [-5.23, -3.22, 9.43], [-5.24, -5.57, 9.95], [-6.98, -3.88, 11.4], [-5.24, -1.71, 11.32], [-6.98, -6.47, 11.38], [-5.24, -5.61, 12.83], [-5.24, -3.23, 13.21], [-6.98, -1.27, 13.55], [-6.98, -4.5, 14.74], [-5.24, -0.0, 15.08], [-5.24, -2.38, 15.46], [-6.98, -0.69, 16.94], [-5.24, -4.95, 16.94], [-6.98, -3.23, 16.94], [-5.22, -2.37, 18.41], [-5.26, -6.46, 18.81], [-6.95, -4.48, 19.09], [-7.0, -1.18, 20.25], [-5.24, -3.22, 20.62], [-5.35, -5.62, 21.08], [-6.89, -3.86, 22.45], [-5.34, -1.61, 22.45], [-7.21, -6.38, 22.75], [-1.75, -2.39, 7.3], [-8.73, -6.48, 7.72], [-3.49, -4.67, 7.96], [-3.49, -1.19, 9.13], [-1.74, -3.22, 9.43], [-1.75, -5.57, 9.95], [-3.49, -3.88, 11.4], [-1.75, -1.71, 11.32], [-3.49, -6.47, 11.38], [-1.75, -5.61, 12.83], [-1.75, -3.23, 13.21], [-3.49, -1.27, 13.55], [-3.49, -4.5, 14.74], [-1.75, -0.0, 15.08], [-1.75, -2.38, 15.46], [-3.49, -0.69, 16.94], [-1.75, -4.95, 16.94], [-3.49, -3.23, 16.94], [-1.77, -2.4, 18.42], [-8.7, -6.48, 18.77], [-3.5, -4.56, 19.17], [-3.49, -1.34, 20.36], [-1.61, -3.16, 20.7], [-1.62, -5.56, 21.0], [-3.47, -3.86, 22.23], [-1.68, -1.63, 22.61], [-3.42, -6.32, 22.31], [-5.24, -8.86, 7.3], [-1.75, -0.02, 7.72], [-6.98, -11.14, 7.96], [-6.98, -7.65, 9.13], [-5.23, -9.69, 9.43], [-5.24, -12.03, 9.95], [-6.98, -10.35, 11.4], [-5.24, -8.18, 11.32], [-3.49, -0.01, 11.38], [-5.24, -12.08, 12.83], [-5.24, -9.7, 13.21], [-6.98, -7.74, 13.55], [-6.98, -10.97, 14.74], [-5.24, -6.47, 15.08], [-5.24, -8.84, 15.46], [-6.98, -7.15, 16.94], [-5.24, -11.41, 16.94], [-6.98, -9.7, 16.94], [-5.25, -8.85, 18.42], [-1.75, -0.02, 18.78], [-6.99, -11.03, 19.1], [-7.0, -7.74, 20.33], [-5.41, -9.65, 20.65], [-5.32, -12.13, 21.04], [-6.79, -10.41, 22.56], [-5.25, -7.96, 22.6], [-3.61, -0.04, 22.54], [-8.73, -8.86, 7.3], [-5.24, -0.02, 7.72], [-3.49, -11.14, 7.96], [-3.49, -7.65, 9.13], [-8.72, -9.69, 9.43], [-8.73, -12.03, 9.95], [-3.49, -10.35, 11.4], [-8.73, -8.18, 11.32], [-6.98, -0.01, 11.38], [-8.73, -12.08, 12.83], [-8.73, -9.7, 13.21], [-3.49, -7.74, 13.55], [-3.49, -10.97, 14.74], [-8.73, -6.47, 15.08], [-8.73, -8.84, 15.46], [-3.49, -7.15, 16.94], [-8.73, -11.41, 16.94], [-3.49, -9.7, 16.94], [-8.73, -8.86, 18.41], [-8.71, -12.93, 18.82], [-3.49, -11.02, 19.14], [-3.49, -7.67, 20.26], [-8.57, -9.7, 20.62], [-8.7, -12.03, 21.1], [-3.58, -10.22, 21.99], [-8.77, -8.26, 22.52], [-3.58, -12.6, 22.63], [-4.54, -0.5, 35.69], [-5.9, -12.72, 35.9], [-5.9, -12.72, 33.57], [-4.54, -0.51, 33.63], [-4.54, -0.5, 31.38], [-5.9, -12.72, 31.38], [-5.9, -12.72, 29.13], [-4.54, -0.5, 29.11], [-4.53, -0.49, 26.85], [-5.89, -12.71, 26.91], [-5.85, -12.66, 24.78], [-4.49, -0.5, 24.45], [-6.09, -3.38, 35.69], [-3.96, -2.66, 35.9], [-3.96, -2.66, 33.57], [-6.09, -3.38, 33.63], [-6.09, -3.38, 31.38], [-3.96, -2.66, 31.38], [-3.97, -2.66, 29.1], [-6.1, -3.38, 29.13], [-6.09, -3.39, 26.91], [-3.97, -2.65, 26.88], [-3.95, -2.65, 24.76], [-6.12, -3.4, 24.59], [-1.82, -1.94, 35.69], [-6.67, -1.22, 35.9], [-6.67, -1.22, 33.57], [-1.82, -1.94, 33.63], [-1.82, -1.94, 31.38], [-6.67, -1.22, 31.38], [-6.67, -1.22, 29.12], [-1.83, -1.94, 29.15], [-1.85, -1.93, 26.94], [-6.68, -1.24, 26.92], [-6.71, -1.3, 24.81], [-1.83, -1.95, 24.71], [-7.64, -6.25, 35.69], [-5.51, -5.53, 35.9], [-5.51, -5.53, 33.57], [-7.64, -6.25, 33.63], [-7.64, -6.25, 31.38], [-5.51, -5.53, 31.38], [-5.52, -5.53, 29.1], [-7.64, -6.25, 29.13], [-7.63, -6.25, 26.86], [-5.51, -5.54, 26.84], [-5.44, -5.48, 24.69], [-7.62, -6.24, 24.62], [-3.37, -4.81, 35.69], [-1.24, -4.1, 35.9], [-1.24, -4.1, 33.57], [-3.37, -4.82, 33.63], [-3.37, -4.82, 31.38], [-1.24, -4.1, 31.38], [-1.24, -4.1, 29.11], [-3.38, -4.81, 29.13], [-3.41, -4.81, 26.91], [-1.26, -4.1, 26.9], [-1.31, -4.1, 24.8], [-3.36, -4.8, 24.48], [-9.19, -9.12, 35.69], [-7.06, -8.41, 35.9], [-7.06, -8.41, 33.57], [-9.19, -9.13, 33.63], [-9.19, -9.13, 31.38], [-7.06, -8.41, 31.38], [-7.07, -8.4, 29.13], [-9.2, -9.13, 29.14], [-9.2, -9.14, 26.93], [-7.06, -8.4, 26.91], [-7.06, -8.43, 24.81], [-9.2, -9.1, 24.57], [-4.93, -7.69, 35.69], [-2.79, -6.97, 35.9], [-2.79, -6.97, 33.57], [-4.93, -7.69, 33.63], [-4.93, -7.69, 31.38], [-2.79, -6.97, 31.38], [-2.79, -6.96, 29.13], [-4.93, -7.69, 29.14], [-4.91, -7.68, 26.94], [-2.79, -6.97, 26.94], [-2.82, -6.98, 24.82], [-4.92, -7.73, 24.72], [-3.76, -12.0, 35.69], [-8.61, -11.28, 35.9], [-8.61, -11.28, 33.57], [-3.76, -12.0, 33.63], [-3.76, -12.0, 31.38], [-8.61, -11.28, 31.38], [-8.62, -11.28, 29.09], [-3.77, -12.0, 29.12], [-3.74, -12.01, 26.85], [-8.61, -11.28, 26.85], [-8.62, -11.25, 24.72], [-3.74, -12.03, 24.5], [-6.48, -10.56, 35.69], [-4.34, -9.85, 35.9], [-4.34, -9.84, 33.57], [-6.48, -10.56, 33.63], [-6.48, -10.56, 31.38], [-4.34, -9.84, 31.38], [-4.34, -9.85, 29.11], [-6.48, -10.56, 29.14], [-6.5, -10.56, 26.93], [-4.35, -9.85, 26.88], [-4.34, -9.83, 24.77], [-6.47, -10.54, 24.69]], "relaxed_positions_A": [[-5.24, -2.39, 7.3], [-5.24, -6.48, 7.72], [-6.98, -4.67, 7.96], [-6.98, -1.19, 9.13], [-5.23, -3.22, 9.43], [-5.24, -5.57, 9.95], [-6.98, -3.88, 11.4], [-5.24, -1.71, 11.32], [-6.98, -6.47, 11.38], [-5.24, -5.61, 12.83], [-5.24, -3.23, 13.21], [-6.98, -1.27, 13.55], [-6.98, -4.5, 14.74], [-5.24, 0.0, 15.08], [-5.24, -2.38, 15.46], [-6.98, -0.69, 16.94], [-5.24, -4.95, 16.94], [-6.98, -3.23, 16.94], [-5.22, -2.36, 18.42], [-5.27, -6.46, 18.82], [-6.94, -4.48, 19.1], [-7.01, -1.13, 20.27], [-5.29, -3.2, 20.65], [-5.36, -5.6, 21.12], [-6.91, -3.84, 22.5], [-5.36, -1.59, 22.48], [-7.19, -6.35, 22.8], [-1.75, -2.39, 7.3], [-8.73, -6.48, 7.72], [-3.49, -4.67, 7.96], [-3.49, -1.19, 9.13], [-1.74, -3.22, 9.43], [-1.75, -5.57, 9.95], [-3.49, -3.88, 11.4], [-1.75, -1.71, 11.32], [-3.49, -6.47, 11.38], [-1.75, -5.61, 12.83], [-1.75, -3.23, 13.21], [-3.49, -1.27, 13.55], [-3.49, -4.5, 14.74], [-1.75, 0.0, 15.08], [-1.75, -2.38, 15.46], [-3.49, -0.69, 16.94], [-1.75, -4.95, 16.94], [-3.49, -3.23, 16.94], [-1.76, -2.4, 18.44], [-8.71, -6.47, 18.78], [-3.51, -4.57, 19.16], [-3.48, -1.32, 20.39], [-1.57, -3.12, 20.72], [-1.59, -5.54, 21.03], [-3.46, -3.79, 22.15], [-1.66, -1.59, 22.66], [-3.43, -6.28, 22.29], [-5.24, -8.86, 7.3], [-1.75, -0.02, 7.72], [-6.98, -11.14, 7.96], [-6.98, -7.65, 9.13], [-5.23, -9.69, 9.43], [-5.24, -12.03, 9.95], [-6.98, -10.35, 11.4], [-5.24, -8.18, 11.32], [-3.49, -0.01, 11.38], [-5.24, -12.08, 12.83], [-5.24, -9.7, 13.21], [-6.98, -7.74, 13.55], [-6.98, -10.97, 14.74], [-5.24, -6.47, 15.08], [-5.24, -8.84, 15.46], [-6.98, -7.15, 16.94], [-5.24, -11.41, 16.94], [-6.98, -9.7, 16.94], [-5.24, -8.85, 18.43], [-1.78, -0.01, 18.8], [-6.99, -11.0, 19.11], [-7.0, -7.73, 20.35], [-5.44, -9.62, 20.69], [-5.33, -12.09, 21.07], [-6.85, -10.42, 22.61], [-5.25, -7.96, 22.63], [-3.6, -0.05, 22.55], [-8.73, -8.86, 7.3], [-5.24, -0.02, 7.72], [-3.49, -11.14, 7.96], [-3.49, -7.65, 9.13], [-8.72, -9.69, 9.43], [-8.73, -12.03, 9.95], [-3.49, -10.35, 11.4], [-8.73, -8.18, 11.32], [-6.98, -0.01, 11.38], [-8.73, -12.08, 12.83], [-8.73, -9.7, 13.21], [-3.49, -7.74, 13.55], [-3.49, -10.97, 14.74], [-8.73, -6.47, 15.08], [-8.73, -8.84, 15.46], [-3.49, -7.15, 16.94], [-8.73, -11.41, 16.94], [-3.49, -9.7, 16.94], [-8.74, -8.86, 18.43], [-8.7, -12.92, 18.82], [-3.49, -11.06, 19.13], [-3.5, -7.62, 20.27], [-8.56, -9.68, 20.66], [-8.69, -12.02, 21.12], [-3.57, -10.18, 21.98], [-8.75, -8.18, 22.54], [-3.56, -12.56, 22.64], [-4.55, -0.48, 35.76], [-5.9, -12.7, 35.97], [-5.9, -12.7, 33.64], [-4.55, -0.48, 33.7], [-4.55, -0.48, 31.44], [-5.9, -12.7, 31.44], [-5.9, -12.69, 29.19], [-4.55, -0.48, 29.19], [-4.54, -0.46, 26.95], [-5.9, -12.7, 26.97], [-5.87, -12.64, 24.84], [-4.48, -0.47, 24.5], [-6.1, -3.36, 35.76], [-3.96, -2.64, 35.97], [-3.96, -2.64, 33.64], [-6.1, -3.36, 33.7], [-6.1, -3.36, 31.44], [-3.96, -2.64, 31.44], [-3.96, -2.63, 29.18], [-6.1, -3.36, 29.22], [-6.07, -3.36, 27.0], [-3.97, -2.63, 26.95], [-3.96, -2.66, 24.83], [-6.13, -3.37, 24.69], [-1.83, -1.92, 35.76], [-6.68, -1.2, 35.97], [-6.68, -1.2, 33.64], [-1.83, -1.92, 33.7], [-1.83, -1.92, 31.44], [-6.68, -1.2, 31.44], [-6.68, -1.21, 29.18], [-1.83, -1.92, 29.22], [-1.86, -1.92, 27.01], [-6.68, -1.22, 26.98], [-6.71, -1.28, 24.87], [-1.82, -1.93, 24.77], [-7.65, -6.23, 35.76], [-5.52, -5.51, 35.97], [-5.52, -5.51, 33.64], [-7.65, -6.23, 33.7], [-7.65, -6.23, 31.44], [-5.52, -5.51, 31.44], [-5.51, -5.51, 29.19], [-7.65, -6.23, 29.22], [-7.67, -6.23, 26.97], [-5.54, -5.51, 26.95], [-5.46, -5.45, 24.81], [-7.64, -6.21, 24.7], [-3.38, -4.79, 35.76], [-1.25, -4.08, 35.97], [-1.25, -4.08, 33.64], [-3.38, -4.8, 33.7], [-3.38, -4.79, 31.44], [-1.25, -4.08, 31.44], [-1.26, -4.08, 29.18], [-3.38, -4.79, 29.22], [-3.4, -4.82, 26.99], [-1.25, -4.07, 26.97], [-1.33, -4.09, 24.87], [-3.39, -4.77, 24.59], [-9.2, -9.1, 35.76], [-7.07, -8.39, 35.97], [-7.07, -8.39, 33.64], [-9.2, -9.11, 33.7], [-9.2, -9.11, 31.44], [-7.07, -8.39, 31.44], [-7.06, -8.39, 29.2], [-9.2, -9.1, 29.22], [-9.22, -9.11, 27.01], [-7.07, -8.38, 26.98], [-7.07, -8.4, 24.87], [-9.21, -9.08, 24.66], [-4.94, -7.67, 35.76], [-2.8, -6.95, 35.97], [-2.8, -6.95, 33.64], [-4.93, -7.67, 33.7], [-4.93, -7.67, 31.44], [-2.8, -6.95, 31.44], [-2.81, -6.95, 29.2], [-4.94, -7.67, 29.23], [-4.92, -7.64, 27.01], [-2.8, -6.95, 27.0], [-2.86, -6.97, 24.88], [-4.93, -7.7, 24.78], [-3.77, -11.98, 35.76], [-8.62, -11.26, 35.97], [-8.62, -11.26, 33.64], [-3.77, -11.98, 33.7], [-3.77, -11.98, 31.44], [-8.62, -11.26, 31.44], [-8.62, -11.27, 29.17], [-3.77, -11.98, 29.21], [-3.74, -12.0, 26.97], [-8.61, -11.25, 26.94], [-8.62, -11.19, 24.83], [-3.75, -11.99, 24.54], [-6.49, -10.54, 35.76], [-4.35, -9.82, 35.97], [-4.35, -9.82, 33.64], [-6.49, -10.54, 33.7], [-6.49, -10.54, 31.44], [-4.35, -9.82, 31.44], [-4.35, -9.82, 29.18], [-6.49, -10.54, 29.23], [-6.48, -10.55, 27.01], [-4.35, -9.82, 26.95], [-4.35, -9.81, 24.84], [-6.48, -10.51, 24.75]], "largest_force_eV_per_A": 0.057}, "notes_on_the_results": {"warnings": ["The comparison with measurements ranked the pairs of endings by their works of separation less the learned potential's costs of cutting their faces, and wasn't repeated with this ranking.", "Another pair of endings ties with the first in this ranking, so its values could have come first."], "why_null": "Values of other_endings that aren't known to be sound are left out."}, "run_times": ["structure search with the learned potential PET-MAD and D3 (216 atoms): 343 s on 16 vCPUs (AMD EPYC).", "r²SCAN+rVV10 relaxation of a slab in our DFT code, 7 runs (108 to 216 atoms): 131 to 3,270 s each on 16 vCPUs (AMD EPYC, Intel Xeon).", "r²SCAN+rVV10 single point of a slab in our DFT code, 3 runs (216 atoms): 513 to 715 s each on 60 vCPUs (Intel Xeon).", "r²SCAN+rVV10 single point of a slab in our DFT code, 4 runs (108 atoms): 113 to 395 s each on 16 vCPUs (Intel Xeon).", "r²SCAN+rVV10 single points of two or three slabs that differ in their far faces, for the ranking, in our DFT code, 2 runs (27 to 36 atoms): 296 to 324 s each on 16 vCPUs (Intel Xeon)."]}